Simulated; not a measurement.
{"formula": "Fe(N2H4)(PO4)", "space_group": "Pccn", "property": "altermagnetism and spin splitting", "method": {"name": "r²SCAN", "program": "dft", "known_error": "Its classing of a given order agreed with a second analysis for all 137 antiferromagnets in our tests, and r²SCAN overstated the largest splitting by 40% in the one metal that we set against photoemission (Yang et al., arXiv:2405.12575)."}, "notes": ["In the calculated order, spins are opposed in all of the Fe–Fe pairs at 4.99 Å and in none at 5.37 Å. The real crystal's pattern can be another.", "The remaining notes are on the crystal's structure and ground state.", "r²SCAN can choose the wrong magnetic order, or give one to a crystal that really has none."], "caution": "The crystal's structure or ground state is in some doubt; see the notes after the results.", "structure": {"cell": {"a": 6.34, "b": 7.704, "c": 8.661}, "sites": [["Fe", "4a", 0, 0, 0], ["P", "4c", 0.25, 0.25, 0.2411], ["O", "8e", 0.0598, 0.1997, 0.1396], ["O", "8e", 0.1894, 0.0928, 0.8405], ["N", "8e", 0.2336, 0.6572, 0.0787], ["H", "8e", 0.1135, 0.6368, 0.0021], ["H", "8e", 0.1805, 0.6219, 0.1857]], "relaxed_in": "r²SCAN", "starting_structure": "a measured one from the Crystallography Open Database"}, "values": {"is_altermagnet": true, "largest_spin_moment_within_a_sphere_μB": 3.92, "wave_type": "d", "mean_splitting_in_the_top_1_eV_of_filled_states_eV": 0.024, "mean_splitting_in_the_bottom_1_eV_of_empty_states_eV": 0.003, "largest_splitting_in_those_filled_states_eV": 0.126, "is_clearly_below_other_sorts_of_order": true, "best_other_order_less_best_altermagnet_meV_per_magnetic_atom": 2.4}, "ground_state": {"method": "r²SCAN", "program": "dft", "energy_above_hull_meV_per_atom": 92, "magnetic_order": "antiferromagnetic"}, "notes_on_the_results": {"notes": ["It is an altermagnet, of d-wave type. No translation or inversion takes one spin's atoms to the other's, but a twofold rotation does. So the two spins' bands are split, with a sign that changes across two surfaces through Γ. Of the orders that were searched, the best that isn't an altermagnet lies 2.4 meV per Fe higher. That compares the best order of each sort on the structure and k-points of the search's rougher runs, and so leaves out what each gains by relaxing. An order that alternates from cell to cell is no altermagnet. For each of the 7 distinct ways to double the cell, the one that is most like this order was also run, with no atom moved from this order's own relaxed structure. The lowest of those, which alternates across the (001) planes, lies 2.5 meV per Fe higher. The energy that is given for the best other order counts the lowest of the doubled cells too.", "The splittings leave out spin–orbit coupling, and are between each band and the same band of the other spin at its k-point. A mean splitting is over a mesh of 251 k-points that is skewed to keep off the planes where symmetry allows no splitting. The largest splitting found in the top 1 eV of the filled states is 0.13 eV, between −0.27 and −0.14 eV from the valence top, at a point near k = (0, 0.25, 0.33). Bands are paired in order of energy, which understates a splitting where they cross. Here k is in the reciprocal axes of the conventional cell.", "The remaining notes are on the crystal's structure and ground state.", "Without a U, the gap in r²SCAN of a compound with moments on an open d shell can be several times too narrow."]}, "run_times": {"this_property": ["r²SCAN single point with band energies (48 atoms, 96 k-points, bands at 125 k-points, spin-polarised): 61 s on 16 vCPUs (AMD EPYC).", "r²SCAN single point, 8 runs (spin-polarised): from 21 s (48 atoms, 64 k-points) to 48 s (96 atoms, 32 k-points) on 16 vCPUs (AMD EPYC), summing to 5.0 min.", "Together these used 97 vCPU-minutes."]}}